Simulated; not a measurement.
{"formula": "PdSe6Br2", "space_group": "P-1", "property": "Seebeck coefficient against doping and temperature", "of": {"carriers": "electrons"}, "method": {"name": "Boltzmann equation at a constant relaxation time, on HSE06's bands with spin–orbit coupling, as our own script fitted them to its levels and r²SCAN's", "program": "The DFT code and BoltzTraP2 26.3.1", "known_error": "In our tests on 16 doped crystals with gaps under 1 eV in r²SCAN, it missed 66 measured coefficients by 20 μV/K in the median, and nine in ten by under 70."}, "notes": ["BoltzTraP2 interpolated the bands from 621 k-points that symmetry leaves distinct, and misses further points near the edges by about 1 meV.", "Each mass is that of one parabolic band with as many electrons and the same conductivity or Seebeck coefficient.", "While one sign of carrier conducts, the coefficient depends on how the relaxation time changes with energy, and not on its length. The second set of values has scattering in proportion to the density of states, which in doped crystals missed measurements by more, nearly always falling short, and sometimes had the wrong sign.", "The highest power factor is sought among the dopings of 10¹⁷ to 10²¹ per cm³ that give the coefficient the carriers' own sign, and leave the Fermi level within 0.5 eV of the gap.", "Doping only moves the Fermi level in the static crystal's bands, which is crude at 10²¹ per cm³. Phonon drag and polarons are left out, and whether the crystal can be so doped or so heated isn't calculated."], "caution": "Some of these results are doubtful; see the notes after them.", "structure": {"cell": {"a": 4.367, "b": 7.592, "c": 8.025, "alpha": 66.25, "beta": 87.29, "gamma": 80.66}, "sites": [["Pd", "1a", 0, 0, 0], ["Se", "2i", 0.065, 0.5177, 0.7607], ["Se", "2i", 0.156, 0.73, 0.2859], ["Se", "2i", 0.1749, 0.2142, 0.4879], ["Br", "2i", 0.4026, 0.831, 0.8674]], "relaxed_in": "r²SCAN+rVV10", "starting_structure": "a calculated one from the Materials Project"}, "values": {"net_doping_per_cm3": [1e+18, 1e+19, 1e+20, 1e+21], "seebeck_coefficient_microvolt_per_K": {"300 K": [-641, -442, -248, -84], "600 K": [-715, -517, -319, -128], "900 K": [-745, -547, -349, -150]}, "seebeck_coefficient_with_scattering_by_density_of_states_microvolt_per_K": {"300 K": [-600, -402, -209, -53], "600 K": [-679, -480, -284, -105], "900 K": [-721, -523, -326, -136]}, "seebeck_coefficient_by_axis_microvolt_per_K": {"best conducting": {"300 K": [-634, -436, -241, -77], "600 K": [-706, -508, -311, -120], "900 K": [-737, -539, -341, -142]}, "second": {"300 K": [-689, -490, -294, -112], "600 K": [-757, -558, -360, -158], "900 K": [-778, -581, -382, -178]}, "third": {"300 K": [-695, -497, -300, -105], "600 K": [-750, -551, -352, -146], "900 K": [-764, -570, -371, -165]}}, "conductivity_over_relaxation_time_1e18_per_ohm_m_s": {"300 K": [0.03, 0.3, 3.0, 27], "600 K": [0.027, 0.27, 2.6, 24], "900 K": [0.023, 0.23, 2.3, 21]}, "conductivity_over_relaxation_time_by_axis_1e18_per_ohm_m_s": {"best conducting": {"300 K": [0.079, 0.79, 7.7, 65], "600 K": [0.066, 0.66, 6.5, 56], "900 K": [0.055, 0.55, 5.4, 48]}, "second": {"300 K": [0.0088, 0.088, 0.93, 13], "600 K": [0.011, 0.11, 1.2, 13], "900 K": [0.012, 0.12, 1.2, 12]}, "third": {"300 K": [0.0022, 0.022, 0.24, 3.4], "600 K": [0.0029, 0.029, 0.29, 3.1], "900 K": [0.0028, 0.028, 0.28, 2.8]}}, "undoped_seebeck_coefficient_microvolt_per_K": {"900 K": -268}, "undoped_seebeck_coefficient_with_scattering_by_density_of_states_microvolt_per_K": {"900 K": 101}, "undoped_seebeck_coefficient_by_axis_microvolt_per_K": {"best conducting": {"900 K": -706}, "second": {"900 K": 103}, "third": {"900 K": 650}}, "undoped_conductivity_over_relaxation_time_1e18_per_ohm_m_s": {"900 K": 0.00067}, "undoped_conductivity_over_relaxation_time_by_axis_1e18_per_ohm_m_s": {"best conducting": {"900 K": 0.0012}, "second": {"900 K": 0.00045}, "third": {"900 K": 0.00038}}, "undoped_carriers_of_each_sign_per_cm3": {"900 K": 1.8e+16}, "fermi_level_above_the_conduction_band_bottom_eV": {"300 K": [-0.13, -0.07, -0.01, 0.1], "600 K": [-0.32, -0.2, -0.07, 0.08], "900 K": [-0.52, -0.34, -0.16, 0.05]}, "conductivity_mass_in_electron_masses": {"300 K": [0.94, 0.94, 0.95, 1.0], "600 K": [1.1, 1.1, 1.1, 1.2], "900 K": [1.2, 1.2, 1.2, 1.4]}, "seebeck_mass_in_electron_masses": {"300 K": [3.1, 3.1, 3.1, 2.9], "600 K": [2.8, 2.8, 2.8, 2.5], "900 K": [2.4, 2.4, 2.3, 2.0]}, "highest_power_factor_over_relaxation_time_1e10_W_per_m_K2_s": {"300 K": 23, "600 K": 43, "900 K": 50}, "doping_at_that_power_factor_per_cm3": {"300 K": 4e+20, "600 K": 6e+20, "900 K": 7e+20}, "seebeck_coefficient_at_that_power_factor_microvolt_per_K": {"300 K": -149, "600 K": -175, "900 K": -187}, "gap_of_these_bands_eV": 1.6}, "ground_state": {"method": "r²SCAN+rVV10", "program": "dft", "energy_above_hull_meV_per_atom": 4, "magnetic_order": "none"}, "notes_on_the_results": {"notes": ["The bands are r²SCAN's, corrected by a fit to HSE06's own levels at 54 k-points. Near the edges the fit misses a point that is left out of it by about 11 meV, on average.", "The bands have a gap of 1.60 eV, against a gap of 0.93 eV in r²SCAN with spin–orbit coupling.", "Within 0.3 eV of their bottom, the conduction bands have minima at the zone-boundary point k = (0.5, 0.5, 0.5) (one valley) and at a point near k = (0.12, 0.33, −0.21) (2 valleys, 0.07 eV higher). Here k is in the reciprocal axes of the conventional cell. Valleys with a barrier of under 15 meV between them count as one.", "The undoped values hang on the gap, and the coefficient above all on the assumption that electrons and holes have the same relaxation time. At 900 K the two sets disagree even in its sign, so the bands alone don't settle it. At 900 K they hold only for a perfect crystal, since a real one's defects can outnumber so few carriers. At 900 K the coefficient can be tens of μV/K off, since the sums count no state over 18 kT from the Fermi level. At 300 and 600 K the gap is too wide for the sums to give them.", "The values without an axis are for grains of all orientations side by side. In so low a symmetry the axes are the conductivity's principal ones, which are found anew at each doping and temperature. It can conduct under 5% as well along the third as it does at best, so the coefficient there is of little use.", "The remaining notes are on the crystal's structure and ground state.", "In our tests on compounds of Rh, Ir, Pd, Pt or Au with oxygen or a halogen, so narrow a gap in r²SCAN+rVV10 was typically 45 to 65% narrower than HSE06's, which may itself be too wide."]}, "run_times": {"this_property": ["r²SCAN single point (9 atoms, 48 k-points): 9 s on 4 vCPUs (AMD EPYC).", "r²SCAN single point (9 atoms, 180 k-points): 11 s on 16 vCPUs (AMD EPYC).", "r²SCAN single point with band energies, 3 runs (9 atoms, 96 k-points): from 11 s (bands at 53 k-points) to 15 s (bands at 288 k-points) on 16 vCPUs (AMD EPYC), summing to 37 s.", "r²SCAN+SOC single point with band energies, 10 runs (9 atoms, 96 k-points): from 30 s (bands at 12 k-points) to 91 s (bands at 89 k-points) on 16 vCPUs, summing to 8.7 min.", "Gaussian-process model of a hybrid's correction to the bands, 4 runs: 3 s each on 4 vCPUs (AMD EPYC), summing to 12 s.", "HSE06+SOC single point with band energies, 3 runs (9 atoms, 16 k-points, light settings): from 2.3 min (bands at 12 k-points) to 4.8 min (bands at 18 k-points) on 16 vCPUs (Intel Xeon), summing to 9.6 min.", "BoltzTraP2, band interpolation and Boltzmann transport (9 atoms, 9 bands, 621 irreducible k-points): 11 s on 4 vCPUs (AMD EPYC).", "BoltzTraP2, band interpolation and search for valleys (9 atoms, 9 bands, 621 irreducible k-points): 7 s on 4 vCPUs (AMD EPYC).", "Together these used 5.1 vCPU-hours."]}}